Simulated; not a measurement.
{"formula": "InGa7As8", "space_group": "F-43m", "property": "large polarons", "method": {"name": "r²SCAN, by Fröhlich's model and Feynman's solution of it, from the band masses, the Born charges and the vibrations at Γ", "program": "dft", "known_error": "In our tests on six simple semiconductors and halides, the electrons' coupling lay within 20% of the value that follows from measurements in five (listed by Devreese, arXiv:cond-mat/0004497) and was half of it in CuCl (whose measured phonon we took from memory), and holes, edges of d or f bands and compounds of Pb, Bi or Po weren't tested."}, "notes": ["Spin–orbit coupling is left out. Where an edge is made of the levels of In or As, other than s levels, it can change that carrier's mass severalfold, and the other values change with the mass.", "Masses are in electron masses, at the polar phonons' energy from each band edge, and α is the Fröhlich coupling. The model leaves out short-range forces, which can trap a carrier whatever its α."], "caution": "Some of these results are doubtful; see the notes after them.", "values": {"electron_frohlich_coupling": 0.054, "electron_polaron_binding_meV": 1.8, "electron_polaron_mass_m_e": 0.048, "hole_frohlich_coupling": 0.161, "hole_polaron_binding_meV": 5.5, "hole_polaron_mass_m_e": 0.4, "mean_longitudinal_polar_phonon_meV": 34}, "structure": {"cell": {"a": 11.448}, "sites": [["In", "4a", 0, 0, 0], ["Ga", "4b", 0.5, 0.5, 0.5], ["Ga", "24g", 0.0001, 0.25, 0.25], ["As", "16e", 0.1298, 0.1298, 0.1298], ["As", "16e", 0.625, 0.625, 0.625]], "relaxed_in": "r²SCAN", "starting_structure": "an ordered model of a disordered alloy, made by putting other elements into a structure from the Materials Project or the Crystallography Open Database and relaxing it with the learned potential PET-OMat"}, "ground_state": {"method": "r²SCAN", "program": "dft", "energy_above_hull_meV_per_atom": 14, "magnetic_order": "none"}, "notes_on_the_results": {"notes": ["ε∞ is 11.99 and ε₀ is 14.1, and 1/ε∞ − 1/ε₀, as a mean over directions, is 0.0126. The longitudinal polar modes that screen most lie at about 35 meV.", "Electrons: the conductivity mass is 0.047, and α uses ⟨√m⟩² = 0.045. Summed over the polar modes, α is 0.05, and with a mean phonon of 34 meV the length √(ħ/2mω) is 49.9 Å. The polaron is bound by 1.8 meV, and its mass is 0.048.", "Holes: the conductivity mass is 0.39, and α uses ⟨√m⟩² = 0.40, over 3 bands. Summed over the polar modes, α is 0.16, and with a mean phonon of 34 meV the length √(ħ/2mω) is 16.8 Å. The polaron is bound by 5.5 meV, and its mass is 0.40. By direction and band, the masses run from about 0.039 to 2.6 or more, so one mass stands for them only roughly.", "Each band within 0.12 eV of an edge is calculated out to 0.4 Å⁻¹ from it, and interpolated smoothly between the calculated directions. The conductivity mass is from the carriers' mean squared speed in those bands, by Boltzmann's weights. Their kT is set to two fifths of the phonons' energy, so that a parabolic band's current would be carried at that energy.", "For the coupling and the range of masses, a band is taken as a parabola in each direction, which understates α and the polaron's mass where it flattens further out. Where it doesn't reach the phonons' energy, the parabola is fitted where it comes nearest to that, and is rough. In the coupling, a split-off band counts by its Boltzmann factor at 300 K, or is left out if it's over 0.04 eV away and flat in some direction. A polaron's mass is the conductivity mass times the factor that Feynman's whole solution gives for the ellipsoid that best fits its band.", "With so narrow a calculated gap, ε∞ and a light band's mass can be far off, and the polarons' values with them.", "The remaining notes are on the crystal's structure and ground state.", "At its size, the gap in r²SCAN is typically 20 to 40% too narrow, by our tests, and can be under half the real one."]}, "run_times": {"this_property": ["r²SCAN DFPT Γ-point phonons, permittivity and Born charges with their ground state (16 atoms, 5×5×5 k-mesh, 5×5×5 k-mesh for the density and further k-points of its own for the field's response): 1.9 min on 16 vCPUs (AMD EPYC).", "r²SCAN single point with band energies (16 atoms, 4×4×4 k-mesh, bands at 49 k-points): 16 s on 16 vCPUs (AMD EPYC).", "r²SCAN single point with band energies (16 atoms, 4×4×4 k-mesh, bands at 169 k-points): 3.8 min on 4 vCPUs (Intel Xeon).", "Together these used 49 vCPU-minutes."]}}